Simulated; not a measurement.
{"formula": "CaY2Sc", "space_group": "P4/mmm", "property": "magnetic ground state among collinear orders", "method": {"name": "r²SCAN", "program": "dft", "known_error": "On metals with no moment on V to Ni or in an f shell in our tests, it told rightly whether a magnet has a net moment or is an antiferromagnet in 4 of 7, gave moments to 7 of 18 that have no magnetic order, and made weak magnets' moments several times too large. Its competing phases and elements may have used any of our builds. Put on one zero, their energies agreed within 0.13 meV per atom in nine of ten, but about one magnetic run in fifty ended in another state."}, "notes": ["The moments are spins alone, and a site's is that within a sphere whose radius is about 0.4 of its atom's shortest bond."], "caution": "Some of these results are doubtful; see the notes after them.", "structure": {"cell": {"a": 3.712, "c": 9.77}, "sites": [["Ca", "1a", 0, 0, 0], ["Y", "2h", 0.5, 0.5, 0.2907], ["Sc", "1b", 0, 0, 0.5]], "relaxed_in": "r²SCAN", "starting_structure": "a calculated one from the Alexandria database"}, "values": {"magnetic_order": "antiferromagnetic", "kind_of_order_is_decided_in_this_method": true, "net_moment_μB_per_formula_unit": 0.0, "site_moments_μB": {"Y": [0.4, -0.4]}, "list_of_orders": [{"order": "the ground state's order (spins opposed in all of the Y–Y pairs at 4.09 Å and all at 5.68 Å)", "energy_meV_per_magnetic_atom": -57}, {"order": "spins opposed in none of the Y–Y pairs at 4.09 Å and all at 5.68 Å (0.2 μB on Y and 0.3 μB on Sc)", "energy_meV_per_magnetic_atom": -6.5}, {"order": "parallel spins (0.1 μB on Y and 0.3 μB on Sc)", "energy_meV_per_magnetic_atom": 0}]}, "ground_state": {"method": "r²SCAN", "program": "dft", "energy_above_hull_meV_per_atom": 75}, "notes_on_the_results": {"notes": ["By their coarse meshes of k-points, the list's energies can be several meV off.", "Spins are parallel out to 3.71 Å, and opposed in all of the Y–Y pairs at 4.09 Å and in none at 5.25 Å. The spins form alternating (001) layers, 4.1 to 5.7 Å apart. DFT often gives a metal weak moments that the real one lacks, so this one's may not be real.", "This is the lowest state found from 22 collinear starts. The list's distances and energies, per Y, are from rougher runs with fewer k-points, on one structure close to the final one. With the two compared states relaxed and with the full k-points, this state lies 21 meV per Y below the state without moments.", "This order's structure is far from that of the state with which it's compared, and no relaxation from it ended with parallel spins, so their difference needn't be a coupling of the spins."]}}